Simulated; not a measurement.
{"formula": "Ca2Pt2ZnAl", "space_group": "Ibam", "property": "surface energy and work function", "of": {"face": "(0 1 1)", "termination": "Pt, with Ca at 0.40 Å beneath it as cut"}, "method": {"name": "r²SCAN on a slab", "program": "dft", "known_error": "In our r²SCAN tests, work functions were 0.2 eV too low on average and up to 0.7 (37 faces of 16 crystals), and five elements' mean surface energies within 21% of measurement; compounds' are untested."}, "notes": ["The surface stress is rough: in our test on one face of a metal, it went from 0.8 to 1.9 N/m with the mesh and the thickness.", "The cut breaks 8.9 Ca–Pt (3.16 Å), 4.4 Ca–Al (3.24 Å), 4.4 Ca–Ca (3.67 Å), 4.4 Ca–Zn (3.20 Å), 4.4 Pt–Al (2.50 Å), 4.4 Pt–Zn (2.59 Å), 2.2 Al–Al (3.00 Å) and 2.2 Zn–Zn (3.00 Å) bonds per nm², for the two new faces together.", "The slab is bare and stoichiometric. A learned potential (PET-OMat) chose its cut and starting positions, from which r²SCAN relaxed it. A reconstruction may have been missed, and no other thickness was tried.", "The values leave out spin–orbit coupling."], "values": {"surface_energy_J_per_m2": 0.99, "work_function_eV": 3.51, "tensile_surface_stress_averaged_over_directions_N_per_m": 0.6, "outer_atoms_move_out_from_slab_middle_A": {"Pt": -0.34}}, "structure": {"cell": {"a": 5.958, "b": 13.931, "c": 5.998}, "sites": [["Ca", "8j", 0.2424, 0.174, 0], ["Pt", "8j", 0.2371, 0.3979, 0], ["Zn", "4a", 0, 0, 0.25], ["Al", "4b", 0.5, 0, 0.25]], "relaxed_in": "r²SCAN", "starting_structure": "a calculated one from the Alexandria database", "slab": {"atoms": 24, "thickness_A": 11.0, "surface_cell": {"a": 5.96, "b": 8.15, "gamma": 68.6}}}, "ground_state": {"method": "r²SCAN", "program": "dft", "energy_above_hull_meV_per_atom": 29, "magnetic_order": "none"}, "run_times": {"this_property": ["The learned potential PET-OMat, first guess at the structure, which DFT may not use (12 atoms): 13 s on 4 vCPUs (AMD EPYC).", "The learned potential PET-OMat, screening and relaxations of candidate slabs, 3 runs (at most 112 atoms): from 31 s (1 face) to 3.5 min (13 faces) on 16 vCPUs, summing to 4.9 min.", "r²SCAN relaxation in a fixed cell, 4 runs (cell with vacuum): from 41 s (24 atoms, 49 k-points, 4 steps) to 2.6 min (48 atoms, 20 k-points, 5 steps) on 16 vCPUs (Intel Xeon), summing to 6.1 min.", "r²SCAN single point, 8 runs: from 31 s (12 atoms, 10×10×10 k-mesh) to 2.9 min (48 atoms, 35 k-points, cell with vacuum) on 16 vCPUs (Intel Xeon), summing to 11 min.", "Together these used 5.8 vCPU-hours.", "These runs were for 4 cuts of its faces together."]}}